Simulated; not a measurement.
{"formula": "Ag2InBS4", "space_group": "I-4", "property": "Pockels effect", "method": {"name": "r²SCAN perturbation theory for χ⁽²⁾, the Raman tensors, the Born charges and the vibrations at Γ, in a clamped cell at 0 K and at low optical frequency", "program": "The DFT code, with our own scripts for combining those by Veithen, Gonze and Ghosez's formula", "known_error": "In our tests on three crystals whose gaps in r²SCAN are under 1.5 eV, CdSe's r was 0.9 times the measured one, GaAs's 1.4 times, and CuCl's had the wrong sign."}, "notes": ["r is in Voigt's notation, with x, y and z along a, b and c. Symmetry gives the entries that aren't listed, and all change sign in the inverted crystal.", "Each largest value is over all polarisations of the light and directions of the field. The field's sense, which isn't given, is the one that makes r positive, and its parts' signs follow that.", "A field E changes the refractive index n by −n³rE/2.", "The remaining notes are on the crystal's structure and ground state.", "r²SCAN puts Cu's and Ag's filled d levels too high, so such a compound's gap is typically 0.6 to 1.1 eV too narrow, and can close."], "structure": {"cell": {"a": 5.657, "c": 10.108}, "sites": [["Ag", "2a", 0, 0, 0], ["Ag", "2c", 0, 0.5, 0.25], ["In", "2b", 0, 0, 0.5], ["B", "2d", 0, 0.5, 0.75], ["S", "8g", 0.1993, 0.2954, 0.6437]], "relaxed_in": "r²SCAN", "starting_structure": "a calculated one, made by putting other elements into a structure from the Materials Project or the Crystallography Open Database and relaxing it with the learned potential PET-OMat"}, "values": {"largest_r_pm_per_V": 4.81, "largest_n3r_pm_per_V": 85.6, "largest_n3r_over_the_permittivity_along_the_field_pm_per_V": 8.6, "of_the_largest_r": {"light_polarised": "at θ = 51° from z and φ = −19° from x", "field": "at θ = 62° from z and φ = −25° from x", "electrons_part_pm_per_V": 3.6, "ions_part_pm_per_V": 1.21, "clamped_permittivity_along_the_field": 9.96, "vibrations_that_give_most": [{"frequency_cm-1": 170, "part_pm_per_V": 1.18, "kinetic_energy": "66% on S, 16% on Ag and 12% on In"}]}, "r_pm_per_V": {"r51": 3.14, "r41": -3.02, "r13": 2.95, "r63": -2.25}, "electrons_parts_pm_per_V": {"r51": 3.05, "r41": -1.36, "r13": 2.96, "r63": -1.32}, "ions_parts_pm_per_V": {"r51": 0.09, "r41": -1.66, "r13": -0.01, "r63": -0.93}, "refractive_indices_for_light_polarised": {"across c": 2.625, "along c": 2.589}}, "ground_state": {"method": "r²SCAN", "program": "dft", "energy_above_hull_meV_per_atom": 23, "magnetic_order": "none"}, "notes_on_the_results": {"notes": ["The electrons' response keeps r²SCAN's own gap, which is about 1.5 eV on its k-mesh, though a mesh can miss the band edges. The cell is clamped, as above its acoustic resonances, so the part that a piezoelectric strain adds is left out.", "The product n³r is largest for about the same light and field as r.", "The ratio of n³r to the clamped permittivity along the field is largest for about the same light and field as r."]}, "run_times": {"this_property": ["r²SCAN DFPT Raman tensors and χ⁽²⁾ with their ground state (8 atoms, 4×4×4 k-mesh, 7×7×7 k-mesh for the density and further k-points of its own for the field's response): 2.9 min on 16 vCPUs (AMD EPYC).", "r²SCAN DFPT Γ-point phonons, permittivity and Born charges with their ground state (8 atoms, 5×5×5 k-mesh, further k-points of its own for the field's response): 37 s on 16 vCPUs (AMD EPYC).", "Together these used 57 vCPU-minutes."]}}